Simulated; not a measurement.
{"series": "Al0.75Sc0.25N with 8 X on cation sites, in a cell of 48 formula units, as a film at 0% strain", "what_changes": "the element X", "about": "These values are gathered from the members' own records, and the series may have further members that aren't given here. A pair of members is compared in the methods that have both. The methods disagree on it if two put it in opposite orders, each by more than any stated margin, and it's otherwise too close to tell if one is within that margin. Signs are counted likewise. A percentage is null where the mean size is within the margin. Agreement between methods doesn't show that they're right.", "quantities": [{"quantity": "the wurtzite phase's gap, in eV", "methods_and_checks": ["DFT, from structures that the learned potential PET-MAD proposed. Each semilocal functional has its own relaxations, and any other method is a single point on those of r²SCAN+rVV10. A film is a bulk cell, strained from its own composition's stress-free wurtzite phase. The gap counts a defect's level. The nearest checks against measurements follow. The HSE06 gap, against AlScN, AlBN, AlYN and ZnMgO films: 12% off on 13 values (mark 10%); the changes are 39% off; 7 of 8 go the right way. This missed our marks."], "members": [{"member": "Y", "r²SCAN+rVV10": 3.34, "r²SCAN": 3.38, "PBEsol": 2.88, "LDA": 2.84, "HSE06": 4.17}, {"member": "La", "r²SCAN+rVV10": 2.5, "r²SCAN": 2.54, "PBEsol": 2.08, "LDA": 2.11, "HSE06": 3.28}, {"member": "Ga", "r²SCAN+rVV10": 3.93, "r²SCAN": 3.95, "PBEsol": 3.43, "LDA": 3.42, "HSE06": 4.79}], "agreement": {"margin": 0.03, "all methods": {"on_each_member's_sign": {"agree": 3, "disagree": 0}, "on_each_pair's_order": {"agree": 3, "disagree": 0}}, "r²SCAN against r²SCAN+rVV10": {"on_each_member's_sign": {"agree": 3, "disagree": 0}, "on_each_pair's_order": {"agree": 3, "disagree": 0}, "mean_difference": 0.0333, "mean_absolute_difference_as_percent_of_the_mean_size": 1.0, "mean_absolute_difference_in_changes_between_members_as_percent_of_their_mean_size": 1.4}, "PBEsol against r²SCAN+rVV10": {"on_each_member's_sign": {"agree": 3, "disagree": 0}, "on_each_pair's_order": {"agree": 3, "disagree": 0}, "mean_difference": -0.46, "mean_absolute_difference_as_percent_of_the_mean_size": 14.1, "mean_absolute_difference_in_changes_between_members_as_percent_of_their_mean_size": 5.6}, "LDA against r²SCAN+rVV10": {"on_each_member's_sign": {"agree": 3, "disagree": 0}, "on_each_pair's_order": {"agree": 3, "disagree": 0}, "mean_difference": -0.467, "mean_absolute_difference_as_percent_of_the_mean_size": 14.3, "mean_absolute_difference_in_changes_between_members_as_percent_of_their_mean_size": 8.4}, "HSE06 against r²SCAN+rVV10": {"on_each_member's_sign": {"agree": 3, "disagree": 0}, "on_each_pair's_order": {"agree": 3, "disagree": 0}, "mean_difference": 0.823, "mean_absolute_difference_as_percent_of_the_mean_size": 25.3, "mean_absolute_difference_in_changes_between_members_as_percent_of_their_mean_size": 5.6}}}, {"quantity": "the barrier to uniform reversal by the layered hexagonal structure, in meV per formula unit", "methods_and_checks": ["DFT, from structures that the learned potential PET-MAD proposed. Each semilocal functional has its own relaxations, and any other method is a single point on those of r²SCAN+rVV10. A film is a bulk cell, strained from its own composition's stress-free wurtzite phase. A barrier is its top over the starting state, so it leaves out the larger climb from any lower structure on the way. Barriers have no measured values. The nearest checks against measurements follow, for r²SCAN+rVV10. The steepest slope of a uniform reversal's energy against its polarisation, in stress-free cells, against alloy films' coercive fields: 4.0 times as large on 9 values (mark 50%). This missed our marks. In clamped AlScN it's 6 times. Films switch by nuclei and moving walls. That slope's relative changes, against those of coercive fields: the changes are 39% off; 12 of 14 go the right way. This met our marks."], "members": [{"member": "Y", "r²SCAN+rVV10": 236.9, "r²SCAN": 246.4, "PBEsol": 191.7, "LDA": 187.8, "HSE06": 232.6}, {"member": "La", "r²SCAN+rVV10": 307.1, "r²SCAN": 307.0, "PBEsol": 270.0, "LDA": 274.1, "HSE06": 306.7}, {"member": "Ga", "r²SCAN+rVV10": 331.5, "r²SCAN": 339.0, "PBEsol": 293.1, "LDA": 295.2, "HSE06": 331.8}], "agreement": {"margin": 2.0, "all methods": {"on_each_member's_sign": {"agree": 3, "disagree": 0}, "on_each_pair's_order": {"agree": 3, "disagree": 0}}, "r²SCAN against r²SCAN+rVV10": {"on_each_member's_sign": {"agree": 3, "disagree": 0}, "on_each_pair's_order": {"agree": 3, "disagree": 0}, "mean_difference": 5.63, "mean_absolute_difference_as_percent_of_the_mean_size": 2.0, "mean_absolute_difference_in_changes_between_members_as_percent_of_their_mean_size": 10.1}, "PBEsol against r²SCAN+rVV10": {"on_each_member's_sign": {"agree": 3, "disagree": 0}, "on_each_pair's_order": {"agree": 3, "disagree": 0}, "mean_difference": -40.2, "mean_absolute_difference_as_percent_of_the_mean_size": 13.8, "mean_absolute_difference_in_changes_between_members_as_percent_of_their_mean_size": 8.6}, "LDA against r²SCAN+rVV10": {"on_each_member's_sign": {"agree": 3, "disagree": 0}, "on_each_pair's_order": {"agree": 3, "disagree": 0}, "mean_difference": -39.5, "mean_absolute_difference_as_percent_of_the_mean_size": 13.5, "mean_absolute_difference_in_changes_between_members_as_percent_of_their_mean_size": 17.0}, "HSE06 against r²SCAN+rVV10": {"on_each_member's_sign": {"agree": 3, "disagree": 0}, "on_each_pair's_order": {"agree": 3, "disagree": 0}, "mean_difference": -1.47, "mean_absolute_difference_as_percent_of_the_mean_size": 0.6, "mean_absolute_difference_in_changes_between_members_as_percent_of_their_mean_size": 4.9}}}, {"quantity": "the barrier on the lowest free path found, in meV per formula unit", "methods_and_checks": ["DFT, from structures that the learned potential PET-MAD proposed. Each semilocal functional has its own relaxations, and any other method is a single point on those of r²SCAN+rVV10. A film is a bulk cell, strained from its own composition's stress-free wurtzite phase. A barrier is its top over the starting state, so it leaves out the larger climb from any lower structure on the way. On a free path the rows of atoms needn't reverse in step, so its barrier depends on the cell's size. The main method is r²SCAN+rVV10. The other methods have only the saddle that is highest in the main one. Barriers have no measured values. The nearest checks against measurements follow, for r²SCAN+rVV10. The steepest slope of a uniform reversal's energy against its polarisation, in stress-free cells, against alloy films' coercive fields: 4.0 times as large on 9 values (mark 50%). This missed our marks. In clamped AlScN it's 6 times. Films switch by nuclei and moving walls. That slope's relative changes, against those of coercive fields: the changes are 39% off; 12 of 14 go the right way. This met our marks."], "members": [{"member": "Y", "r²SCAN+rVV10": 49.7, "r²SCAN": 47.2, "PBEsol": 47.3, "LDA": 49.5, "HSE06": 45.9}, {"member": "La", "r²SCAN+rVV10": 27.3, "r²SCAN": 23.2, "PBEsol": 30.3, "LDA": 31.5, "HSE06": 22.7}, {"member": "Ga", "r²SCAN+rVV10": 81.0, "r²SCAN": 77.0, "PBEsol": 77.9, "LDA": 81.3, "HSE06": 75.8}], "agreement": {"margin": 2.0, "all methods": {"on_each_member's_sign": {"agree": 3, "disagree": 0}, "on_each_pair's_order": {"agree": 3, "disagree": 0}}, "r²SCAN against r²SCAN+rVV10": {"on_each_member's_sign": {"agree": 3, "disagree": 0}, "on_each_pair's_order": {"agree": 3, "disagree": 0}, "mean_difference": -3.53, "mean_absolute_difference_as_percent_of_the_mean_size": 6.7, "mean_absolute_difference_in_changes_between_members_as_percent_of_their_mean_size": 3.0}, "PBEsol against r²SCAN+rVV10": {"on_each_member's_sign": {"agree": 3, "disagree": 0}, "on_each_pair's_order": {"agree": 3, "disagree": 0}, "mean_difference": -0.833, "mean_absolute_difference_as_percent_of_the_mean_size": 5.4, "mean_absolute_difference_in_changes_between_members_as_percent_of_their_mean_size": 11.4}, "LDA against r²SCAN+rVV10": {"on_each_member's_sign": {"agree": 3, "disagree": 0}, "on_each_pair's_order": {"agree": 3, "disagree": 0}, "mean_difference": 1.43, "mean_absolute_difference_as_percent_of_the_mean_size": 3.0, "mean_absolute_difference_in_changes_between_members_as_percent_of_their_mean_size": 8.2}, "HSE06 against r²SCAN+rVV10": {"on_each_member's_sign": {"agree": 3, "disagree": 0}, "on_each_pair's_order": {"agree": 3, "disagree": 0}, "mean_difference": -4.53, "mean_absolute_difference_as_percent_of_the_mean_size": 8.6, "mean_absolute_difference_in_changes_between_members_as_percent_of_their_mean_size": 2.6}}}, {"quantity": "the polarisation that reverses by the layered hexagonal structure, in μC/cm²", "methods_and_checks": ["DFT, from structures that the learned potential PET-MAD proposed. Each semilocal functional has its own relaxations, and any other method is a single point on those of r²SCAN+rVV10. A film is a bulk cell, strained from its own composition's stress-free wurtzite phase. The nearest checks against measurements follow, for r²SCAN+rVV10. The polarisation, against the remanent one of AlScN, AlBN, AlYN, AlGdN, GaScN and ZnMgO films: 7% off on 15 values (mark 10%); the changes are 37% off; 6 of 6 go the right way. This met our marks."], "members": [{"member": "Y", "r²SCAN+rVV10": 100.0, "r²SCAN": 100.8, "PBEsol": 97.6, "LDA": 97.6}, {"member": "La", "r²SCAN+rVV10": 104.1, "r²SCAN": 104.0, "PBEsol": 102.4, "LDA": 103.7}, {"member": "Ga", "r²SCAN+rVV10": 119.2, "r²SCAN": 119.3, "PBEsol": 118.4, "LDA": 119.8}], "agreement": {"margin": 0.3, "all methods": {"on_each_member's_sign": {"agree": 3, "disagree": 0}, "on_each_pair's_order": {"agree": 3, "disagree": 0}}, "r²SCAN against r²SCAN+rVV10": {"on_each_member's_sign": {"agree": 3, "disagree": 0}, "on_each_pair's_order": {"agree": 3, "disagree": 0}, "mean_difference": 0.267, "mean_absolute_difference_as_percent_of_the_mean_size": 0.3, "mean_absolute_difference_in_changes_between_members_as_percent_of_their_mean_size": 4.7}, "PBEsol against r²SCAN+rVV10": {"on_each_member's_sign": {"agree": 3, "disagree": 0}, "on_each_pair's_order": {"agree": 3, "disagree": 0}, "mean_difference": -1.63, "mean_absolute_difference_as_percent_of_the_mean_size": 1.5, "mean_absolute_difference_in_changes_between_members_as_percent_of_their_mean_size": 8.3}, "LDA against r²SCAN+rVV10": {"on_each_member's_sign": {"agree": 3, "disagree": 0}, "on_each_pair's_order": {"agree": 3, "disagree": 0}, "mean_difference": -0.733, "mean_absolute_difference_as_percent_of_the_mean_size": 1.1, "mean_absolute_difference_in_changes_between_members_as_percent_of_their_mean_size": 15.6}}}]}